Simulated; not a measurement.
{"formula": "Cs2S5", "space_group": "P2_12_12_1", "property": "relaxed structure and formation energy", "method": {"name": "r²SCAN+rVV10", "program": "dft", "known_error": "On compounds with a large volume per atom in our tests, it missed measured formation enthalpies by 0.06 eV per atom and volumes by 1.7% on average. Its competing phases and elements may have used one too. Put on one zero, their energies agreed within 0.13 meV per atom in nine of ten, but about one magnetic run in fifty ended in another state."}, "notes": ["The hull is built from a list of measured and predicted phases of these elements, in the same method. Most of those were relaxed by a learned potential and then loosely by DFT, which in a few left the potential's cell as it was.", "A label such as Cs1 counts that element's sites, in the structure's order.", "The formation energy is relative to bcc Cs and orthorhombic S₈.", "The gap in r²SCAN+rVV10 is typically 20 to 30% too narrow, by our tests."], "caution": "Some of these results are doubtful; see the notes after them.", "structure": {"cell": {"a": 6.741, "b": 7.165, "c": 18.106}, "sites": [["Cs", "4a", 0.075, 0.2375, 0.1611], ["Cs", "4a", 0.1058, 0.0762, 0.5184], ["S", "4a", 0.0473, 0.7315, 0.1556], ["S", "4a", 0.0664, 0.8968, 0.8094], ["S", "4a", 0.0705, 0.1236, 0.8817], ["S", "4a", 0.0893, 0.5738, 0.5243], ["S", "4a", 0.2564, 0.6892, 0.8493]], "relaxed_in": "r²SCAN+rVV10", "before_relaxation": {"source": "a measured one from the Crystallography Open Database", "space_group": "P2_12_12_1", "cell": {"a": 6.78, "b": 7.148, "c": 18.48}, "sites": [["Cs", "4a", 0.0727, 0.2414, 0.164], ["Cs", "4a", 0.1137, 0.0758, 0.5177], ["S", "4a", 0.0293, 0.7357, 0.1539], ["S", "4a", 0.0621, 0.9002, 0.8091], ["S", "4a", 0.0728, 0.1245, 0.8805], ["S", "4a", 0.083, 0.5746, 0.529], ["S", "4a", 0.2414, 0.6911, 0.8502]]}}, "values": {"formation_energy_eV_per_atom": -0.779, "energy_above_hull_meV_per_atom": 0, "cohesive_energy_eV_per_atom": 3.2, "band_gap_eV": 1.92, "gap_is_direct": true, "least_direct_gap_eV": 1.92, "density_g_per_cm3": 3.24, "volume_Å3_per_atom": 31.23, "magnetic_order": "none", "dimensions_of_bonding": 3, "is_polar": false, "nearest_neighbours_Å": {"S–S": 2.04, "Cs–S": 3.42}, "neighbours": {"Cs1 and Cs2": "10 S at 3.42 to 3.90 Å [more S from 4.04 Å]", "S1": "1 S at 2.04 Å and 5 Cs at 3.42 to 3.68 Å", "S2": "2 S at 2.09 Å (109° apart) and 1 Cs at 3.74 Å", "S3 and S5": "2 S at 2.04 to 2.09 Å (112° apart) and 4 Cs at 3.52 to 3.90 Å", "S4": "1 S at 2.05 Å and 6 Cs at 3.52 to 3.73 Å"}, "lowest_mixture_of_other_formulas": [{"formula": "CsS3", "space_group": "P-1", "share_of_atoms": 0.762, "formation_energy_eV_per_atom": -0.687, "structure_is_from": "the Materials Project"}, {"formula": "Cs2S3", "space_group": "Cmc2_1", "share_of_atoms": 0.238, "formation_energy_eV_per_atom": -1.021, "structure_is_from": "the Materials Project"}], "energy_above_that_mixture_meV_per_atom": -13}, "measured": ["Measured at an unlisted temperature: a = 6.780 Å, b = 7.148 Å and c = 18.480 Å (Böttcher and Kruse, Journal of the Less-Common Metals 83, 115, 1982; COD 1529662). The relaxed volume is 2.4% smaller. In the measured cell, the relaxed fractional coordinates put every atom within 0.13 Å of its measured place.", "Measured: density 3.19 g/cm³.", "Measured: density 3.15 g/cm³ (orthorhombic).", "Measured: volume 31.99 Å³/atom (diffraction)."], "notes_on_the_results": {"notes": ["DFT reaches this structure both by itself and after a learned potential has taken the relaxation's first steps. No distortion of lower symmetry was looked for, except any that an order of spins or orbitals brings, so the crystal may be unstable against one.", "Learned potentials relaxed some other structures of this formula and put them higher, and DFT didn't calculate them, so one may still be lower.", "No moments survive from a start with parallel spins.", "The band gap is direct, at Γ."]}, "run_times": {"relaxation_and_ground_state": ["The learned potential PET-MAD, first guess at the structure, which DFT may not use (28 atoms): 18 s on 4 vCPUs (Intel Xeon).", "r²SCAN+rVV10 single point, 3 runs (28 atoms): from 17 s (12 k-points, spin-polarised) to 21 s (50 k-points) on 16 vCPUs (Intel Xeon), summing to 58 s.", "r²SCAN+rVV10 relaxation (28 atoms, 12 k-points, 7 steps): 15 s on 16 vCPUs (AMD EPYC).", "r²SCAN+rVV10 relaxation (28 atoms, 8 k-points, 5 steps): 30 s on 4 vCPUs (Intel Xeon Platinum 8488C).", "r²SCAN+rVV10 single point with band energies (28 atoms, 12 k-points, bands at 33 k-points): 16 s on 16 vCPUs (AMD EPYC).", "r²SCAN+rVV10 single point with band energies, 2 runs (28 atoms, 12 k-points): 19 s (bands at 4 k-points) and 38 s (bands at 6 k-points) on 4 vCPUs.", "Together these used 31 vCPU-minutes."]}}